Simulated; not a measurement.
{"series": "Selective deposition: a layer of each inhibitor on amorphous SiO₂ with 4.1 F per nm²", "what_changes": "the inhibitor", "about": "These values are gathered from the members' own records, and the series may have further members that aren't given here. A pair of members is compared in the methods that have both. The methods disagree on it if two put it in opposite orders, each by more than any stated margin, and it's otherwise too close to tell if one is within that margin. Signs are counted likewise. A percentage is null where the mean size is within the margin. Agreement between methods doesn't show that they're right.", "quantities": [{"quantity": "the energy of adding the first molecule, in eV", "methods_and_checks": ["Plane-wave PAW DFT on slabs in the DFT code, with no zero-point terms. Learned potentials proposed the packings, r²SCAN+rVV10 relaxed them, and any other method is a single point on those. Each energy is that of its own equation, and the full layer is by our own criterion. A lower packing may exist. This method's transition states missed our check against measurements: r²SCAN+rVV10 put 18 of 19, mostly of small molecules on silicon and metals, lower against the gas than experiments do, and was off by 0.38 eV on average (76% of their mean size, or 3.7 decades in a rate at 250 °C), and rev-vdW-DF2 by 0.30 eV (59%). A second check judged r²SCAN+rVV10's mean errors by pass marks that we fixed beforehand. Its measurements are mostly of small molecules, and its desorptions mostly of weakly bound ones, near 200 K. The 55 free-energy barriers to desorption from metals were 22% off, mostly too high, which passes, but is no better than guessing one value for all (rev-vdW-DF2 was 30% off, mostly too low, and misses). Without Au and Ag r²SCAN+rVV10's error is 32%, which would miss. The 31 on bare oxides and graphite were 18% off, which passes (rev-vdW-DF2 was 29% off, and misses). The 20 prefactors of desorption were 1.5 decades off, mostly too high, which only just passes, but is no better than guessing one value for all. The 16 free-energy barriers to a first reaction on metals were 26% off, mostly too low, which misses (rev-vdW-DF2 was 26% off, mostly too low, and misses). The 14 free-energy barriers to a layer's decomposition on metals were 51% off, mostly too high, which misses, and is no better than guessing one value for all (rev-vdW-DF2 was 50% off, and misses). The worst was four times too high, in a perfect layer that left its fragments no free site, and 3 more layers gave no value. The 10 chances that a precursor reacts at a collision were 4.2 decades off, too high in 8, which misses, and is no better than guessing one value for all (rev-vdW-DF2 was 4.0 decades off, too high in 8, and misses). About half of those references are our estimates from the dose that saturates a face, whereas the calculation is for its best site. The 12 chances that H₂ or CH₄ reacts at a collision with a metal were 1.6 decades off, too high in 12, which passes (rev-vdW-DF2 was 1.0 decades off, too high in 10, and passes). The 43 full layers' densities were 27% off, which misses. On metals the outcome was right for 42 of 43 molecules that react on heating, and 18 of 27 that leave whole, which misses. Another 5 of its slowest cases hadn't ended. No rate was checked for a precursor of Mo, Ru or Hf, on a native oxide, or for any precursor on a layer. These are calculated steps on ideal slabs, and no forecast of whether or where a film grows, even where the methods agree. A rule that we built on such steps called 22 of 50 published cases of selective deposition rightly (44%), where always saying “no selectivity” gets 25."], "members": [{"member": "SiMe₃(NMe₂) [(dimethylamino)trimethylsilane]", "note": "SiMe₃(NMe₂) → SiC₃H₉* + C₂H₆N*, up to 0.7 per nm². Each opens a bond of the face's. Its own record lists a doubt.", "r²SCAN+rVV10": -2.3, "rev-vdW-DF2": -2.08, "optB88-vdW": -2.43, "HSE06-D3(BJ)": -2.43, "ωB97M-V": -2.37}, {"member": "aniline", "note": "aniline + F* → C₆H₆N* + HF, up to 3.4 per nm². Its own record lists a doubt.", "r²SCAN+rVV10": 0.64, "rev-vdW-DF2": 0.58, "optB88-vdW": 0.48, "HSE06-D3(BJ)": 0.43, "ωB97M-V": 0.5}], "agreement": {"margin": 0.03, "all methods": {"on_each_member's_sign": {"agree": 2, "disagree": 0}, "on_each_pair's_order": {"agree": 1, "disagree": 0}}, "rev-vdW-DF2 against r²SCAN+rVV10": {"on_each_member's_sign": {"agree": 2, "disagree": 0}, "on_each_pair's_order": {"agree": 1, "disagree": 0}, "mean_difference": 0.08, "mean_absolute_difference_as_percent_of_the_mean_size": 9.5, "mean_absolute_difference_in_changes_between_members_as_percent_of_their_mean_size": 9.5}, "optB88-vdW against r²SCAN+rVV10": {"on_each_member's_sign": {"agree": 2, "disagree": 0}, "on_each_pair's_order": {"agree": 1, "disagree": 0}, "mean_difference": -0.145, "mean_absolute_difference_as_percent_of_the_mean_size": 9.9, "mean_absolute_difference_in_changes_between_members_as_percent_of_their_mean_size": 1.0}, "HSE06-D3(BJ) against r²SCAN+rVV10": {"on_each_member's_sign": {"agree": 2, "disagree": 0}, "on_each_pair's_order": {"agree": 1, "disagree": 0}, "mean_difference": -0.17, "mean_absolute_difference_as_percent_of_the_mean_size": 11.6, "mean_absolute_difference_in_changes_between_members_as_percent_of_their_mean_size": 2.7}, "ωB97M-V against r²SCAN+rVV10": {"on_each_member's_sign": {"agree": 2, "disagree": 0}, "on_each_pair's_order": {"agree": 1, "disagree": 0}, "mean_difference": -0.105, "mean_absolute_difference_as_percent_of_the_mean_size": 7.1, "mean_absolute_difference_in_changes_between_members_as_percent_of_their_mean_size": 2.4}}}, {"quantity": "the mean energy of adding a molecule, up to the full layer, in eV", "methods_and_checks": ["Plane-wave PAW DFT on slabs in the DFT code, with no zero-point terms. Learned potentials proposed the packings, r²SCAN+rVV10 relaxed them, and any other method is a single point on those. Each energy is that of its own equation, and the full layer is by our own criterion. A lower packing may exist. This method's transition states missed our check against measurements: r²SCAN+rVV10 put 18 of 19, mostly of small molecules on silicon and metals, lower against the gas than experiments do, and was off by 0.38 eV on average (76% of their mean size, or 3.7 decades in a rate at 250 °C), and rev-vdW-DF2 by 0.30 eV (59%). A second check judged r²SCAN+rVV10's mean errors by pass marks that we fixed beforehand. Its measurements are mostly of small molecules, and its desorptions mostly of weakly bound ones, near 200 K. The 55 free-energy barriers to desorption from metals were 22% off, mostly too high, which passes, but is no better than guessing one value for all (rev-vdW-DF2 was 30% off, mostly too low, and misses). Without Au and Ag r²SCAN+rVV10's error is 32%, which would miss. The 31 on bare oxides and graphite were 18% off, which passes (rev-vdW-DF2 was 29% off, and misses). The 20 prefactors of desorption were 1.5 decades off, mostly too high, which only just passes, but is no better than guessing one value for all. The 16 free-energy barriers to a first reaction on metals were 26% off, mostly too low, which misses (rev-vdW-DF2 was 26% off, mostly too low, and misses). The 14 free-energy barriers to a layer's decomposition on metals were 51% off, mostly too high, which misses, and is no better than guessing one value for all (rev-vdW-DF2 was 50% off, and misses). The worst was four times too high, in a perfect layer that left its fragments no free site, and 3 more layers gave no value. The 10 chances that a precursor reacts at a collision were 4.2 decades off, too high in 8, which misses, and is no better than guessing one value for all (rev-vdW-DF2 was 4.0 decades off, too high in 8, and misses). About half of those references are our estimates from the dose that saturates a face, whereas the calculation is for its best site. The 12 chances that H₂ or CH₄ reacts at a collision with a metal were 1.6 decades off, too high in 12, which passes (rev-vdW-DF2 was 1.0 decades off, too high in 10, and passes). The 43 full layers' densities were 27% off, which misses. On metals the outcome was right for 42 of 43 molecules that react on heating, and 18 of 27 that leave whole, which misses. Another 5 of its slowest cases hadn't ended. No rate was checked for a precursor of Mo, Ru or Hf, on a native oxide, or for any precursor on a layer. These are calculated steps on ideal slabs, and no forecast of whether or where a film grows, even where the methods agree. A rule that we built on such steps called 22 of 50 published cases of selective deposition rightly (44%), where always saying “no selectivity” gets 25."], "members": [{"member": "SiMe₃(NMe₂) [(dimethylamino)trimethylsilane]", "note": "SiMe₃(NMe₂) → SiC₃H₉* + C₂H₆N*, up to 0.7 per nm². Each opens a bond of the face's. Its own record lists a doubt.", "r²SCAN+rVV10": -2.3, "rev-vdW-DF2": -2.08, "optB88-vdW": -2.43, "HSE06-D3(BJ)": -2.43, "ωB97M-V": -2.37}, {"member": "aniline", "note": "aniline + F* → C₆H₆N* + HF, up to 3.4 per nm². Its own record lists a doubt.", "r²SCAN+rVV10": 0.53, "rev-vdW-DF2": 0.47, "optB88-vdW": 0.33, "HSE06-D3(BJ)": 0.32, "ωB97M-V": 0.38}], "agreement": {"margin": 0.03, "all methods": {"on_each_member's_sign": {"agree": 2, "disagree": 0}, "on_each_pair's_order": {"agree": 1, "disagree": 0}}, "rev-vdW-DF2 against r²SCAN+rVV10": {"on_each_member's_sign": {"agree": 2, "disagree": 0}, "on_each_pair's_order": {"agree": 1, "disagree": 0}, "mean_difference": 0.08, "mean_absolute_difference_as_percent_of_the_mean_size": 9.9, "mean_absolute_difference_in_changes_between_members_as_percent_of_their_mean_size": 9.9}, "optB88-vdW against r²SCAN+rVV10": {"on_each_member's_sign": {"agree": 2, "disagree": 0}, "on_each_pair's_order": {"agree": 1, "disagree": 0}, "mean_difference": -0.165, "mean_absolute_difference_as_percent_of_the_mean_size": 11.7, "mean_absolute_difference_in_changes_between_members_as_percent_of_their_mean_size": 2.5}, "HSE06-D3(BJ) against r²SCAN+rVV10": {"on_each_member's_sign": {"agree": 2, "disagree": 0}, "on_each_pair's_order": {"agree": 1, "disagree": 0}, "mean_difference": -0.17, "mean_absolute_difference_as_percent_of_the_mean_size": 12.0, "mean_absolute_difference_in_changes_between_members_as_percent_of_their_mean_size": 2.8}, "ωB97M-V against r²SCAN+rVV10": {"on_each_member's_sign": {"agree": 2, "disagree": 0}, "on_each_pair's_order": {"agree": 1, "disagree": 0}, "mean_difference": -0.11, "mean_absolute_difference_as_percent_of_the_mean_size": 7.8, "mean_absolute_difference_in_changes_between_members_as_percent_of_their_mean_size": 2.8}}}]}